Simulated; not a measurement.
{"formula": "MgTi1.5Cr0.5O4", "space_group": "P1", "property": "random alloy", "of": {"alloy": "Mg(Ti1-xCrx)2O4", "x": 0.25}, "method": {"name": "r²SCAN+U (U = 1.4 eV on Ti and 1 eV on Cr) on a special quasirandom cell of 56 atoms, at 0 K and without the entropy of mixing; the gap is HSE06's without spin–orbit coupling, from that cell's highest filled level to its lowest empty one", "program": "The DFT code, and icet 4.0 for the arrangement", "known_error": "In our tests on 44 magnetic insulators of 3d metals, HSE06 missed the measured gap, mostly an edge of absorption, by 0.7 eV on average, and was usually too wide."}, "notes": ["The gap is that of one small arrangement, whose outermost levels may lie on a few atoms, so it can differ in a larger cell.", "HSE06 can hold up the moments of an open d shell, and open a false gap in a compound that is really a metal, or make a real gap far too wide.", "r²SCAN+U can choose the wrong magnetic order for an end member, or give one to a crystal that really has none.", "The cell holds only 4 Cr atoms, so it is a rough stand-in for a random alloy.", "The distances are means over each shared site's 6 nearest atoms.", "Cr could take 4 kinds of site, and which it prefers wasn't sought.", "The formation energy is relative to hcp Mg, Ti's fitted energy, Cr's fitted energy and O₂'s fitted energy."], "caution": "Some of these results are doubtful; see the notes after them.", "values": {"band_gap_eV": 2.15, "mixing_energy_meV_per_atom": 6.8, "interaction_parameter_eV_per_shared_site": 0.127, "formation_energy_eV_per_atom": -2.996, "net_spin_moment_μB_per_atom": null, "mean_sizes_of_spin_moments_in_atomic_spheres_μB": {"Ti": 0.66, "Cr": 2.41}, "density_g_per_cm3": 4.02, "volume_Å3_per_atom": 11.0, "volume_above_vegards_law_percent": -0.2, "mean_nearest_neighbour_distances_Å": {"Ti–O": 2.06, "Cr–O": 2.01}}, "structure": {"cell": {"a": 6.005, "b": 6.01, "c": 6.016, "alpha": 60.16, "beta": 60.08, "gamma": 60.1}, "sites": [["Mg", "1a", 0, 0, 0], ["Mg", "1a", 0.2507, 0.2493, 0.246], [{"Ti": 0.75, "Cr": 0.25}, "1a", 0.123, 0.626, 0.623], [{"Ti": 0.75, "Cr": 0.25}, "1a", 0.6234, 0.1279, 0.6226], [{"Ti": 0.75, "Cr": 0.25}, "1a", 0.6249, 0.6255, 0.1239], [{"Ti": 0.75, "Cr": 0.25}, "1a", 0.6256, 0.625, 0.6236], ["O", "1a", 0.3796, 0.8463, 0.3793], ["O", "1a", 0.385, 0.3874, 0.8467], ["O", "1a", 0.3876, 0.3778, 0.3873], ["O", "1a", 0.4041, 0.8614, 0.8688], ["O", "1a", 0.8474, 0.3906, 0.3773], ["O", "1a", 0.8598, 0.873, 0.8596], ["O", "1a", 0.8635, 0.866, 0.3995], ["O", "1a", 0.8709, 0.4029, 0.8702]], "relaxed_in": "r²SCAN+U", "starting_structure": "one between the relaxed MgTi2O4 and MgCr2O4, both begun in the structure of MgTi2O4, which is a calculated one from the Materials Project"}, "ground_state": {"method": "r²SCAN+U", "program": "dft", "energy_above_hull_meV_per_atom": 35}, "notes_on_the_results": {"notes": ["Those differ slightly, which adds to the error of any difference between the runs, and can by itself fail a check.", "Among measured and predicted phases the hull is of MgTiO3 (R-3), MgTi11O20 (Cm), MgCr2O4 (Fd-3m) and Cr, and lies 28 meV per atom below the end members in this structure, from which the mixing energy is taken.", "The cell's spins were started in the antiferromagnetic order that was found for MgCr2O4, with its ions' orbitals filled as in the end members. No other start was tried, so a lower state may exist, and a real alloy's spins may be disordered. The mixing energy is taken from each end member's own lowest state, which for MgTi2O4 is antiferromagnetic.", "The cell's net moment of 0.07 μB per atom doesn't count as a value, since it depends on how this one arrangement shares the atoms between the two directions of spin.", "A U can give moments to a compound with one d electron that really has none, as it does the metal SrVO₃, and VO₂, whose ions really pair. An end member here has similarly small moments, so the alloy's values may share that doubt.", "The structure is the supercell's average, in MgTi2O4's symmetry, and the atoms lie up to 0.09 Å from its sites. A learned potential took the relaxation's first steps, and DFT finished it.", "The lowest calculated mixture of competing phases rests on the fitted energy of Cr, with which that metal's compounds are usually off by 0.1 eV for each of its atoms, and seldom by over 0.3. Alloys and other metal-rich compounds of Cr are left out in r²SCAN+U, and one of them might lower the mixture."]}, "run_times": {"this_property": ["r²SCAN+U single point (14 atoms, 4×4×4 k-mesh, spin-polarised): 35 s on 4 vCPUs (AMD EPYC 9R45).", "r²SCAN+U search for the lowest filling of the orbitals, 3 runs (spin-polarised, light settings): from 44 s (28 atoms, 8 k-points) to 4.5 min (14 atoms, 16 k-points) on 4 vCPUs, summing to 7.4 min.", "r²SCAN+U single point, 4 runs (14 atoms): from 13 s (5×5×5 k-mesh, light settings) to 45 s (4×4×4 k-mesh, spin-polarised) on 4 vCPUs, summing to 1.9 min.", "r²SCAN+U single point, 13 runs (spin-polarised): from 9 s (28 atoms, 18 k-points, light settings) to 40 s (14 atoms, 6×6×6 k-mesh) on 16 vCPUs, summing to 3.8 min.", "r²SCAN+U relaxation, 4 runs (spin-polarised): from 23 s (14 atoms, 6×6×6 k-mesh, 2 steps) to 83 s (28 atoms, 108 k-points, 7 steps) on 16 vCPUs, summing to 3.1 min.", "r²SCAN+U relaxation (14 atoms, 5×5×5 k-mesh, spin-polarised, 22 steps): 6.3 min on 4 vCPUs (Intel Xeon 6975P-C).", "r²SCAN+U single point with band energies, 3 runs (28 atoms, 108 k-points, spin-polarised): from 43 s (bands at 15 k-points) to 94 s (bands at 239 k-points) on 16 vCPUs, summing to 3.2 min.", "The learned potential PET-OMat, first guess at the structure, which DFT may not use (28 atoms): 16 s on 4 vCPUs (AMD EPYC).", "r²SCAN+U single point, 25 runs (spin-polarised): from 7 s (28 atoms, 36 k-points, light settings) to 7.6 min (56 atoms, 72 k-points) on 16 vCPUs, summing to 12 min.", "r²SCAN+U single point, 4 runs (28 atoms, light settings): from 15 s (36 k-points) to 37 s (36 k-points, spin-polarised) on 4 vCPUs (Intel Xeon), summing to 1.7 min.", "r²SCAN+U relaxation, 8 runs (spin-polarised): from 18 s (28 atoms, 150 k-points, 2 steps) to 4.3 min (56 atoms, 36 k-points, 5 steps) on 16 vCPUs (AMD EPYC), summing to 7.3 min.", "r²SCAN+U single point with band energies, 5 runs (spin-polarised): from 12 s (28 atoms, 150 k-points, bands at 19 k-points) to 9.3 min (56 atoms, 72 k-points, bands at 97 k-points) on 16 vCPUs (AMD EPYC), summing to 18 min.", "The learned potential PET-OMat, relaxations of the shaken end members, with the choice of their supercell (56 atoms): 49 s on 4 vCPUs (AMD EPYC).", "icet and the learned potential PET-OMat, search for a special quasirandom structure, and its relaxation to start DFT from (56 atoms): 58 s on 4 vCPUs (AMD EPYC).", "r²SCAN+U relaxation, unconverged (56 atoms, 36 k-points, spin-polarised, 6 steps): 14 min on 16 vCPUs (AMD EPYC).", "HSE06 single point with band energies (56 atoms, 18 k-points, bands at 1 k-point, spin-polarised): 96 min on 32 vCPUs (Intel Xeon).", "PBEsol+U single point, 2 runs (56 atoms, 8 k-points, spin-polarised): 21 to 31 s each on 16 vCPUs.", "PBEsol+U search for the lowest filling of the orbitals (56 atoms, 8 k-points, spin-polarised, light settings): 5.1 min on 16 vCPUs (AMD EPYC).", "HSE06 single point with band energies (56 atoms, 18 k-points, bands at 1 k-point, spin-polarised): 5.0 min on 32 vCPUs (Intel Xeon).", "Together these used 73 vCPU-hours.", "Its runs, timed or not, include those on its pure end members."]}}